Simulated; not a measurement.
{"formula": "Na2Li2NpO4", "space_group": "C2/m", "property": "electric field gradients and quadrupole couplings", "method": {"name": "r²SCAN+U (U = 1 eV on Np)", "program": "dft", "known_error": "In our tests on 74 crystals, none a known magnet or with a U, 83 quadrupole couplings lay typically 10% from the measured ones, but small ones can be far off, and in four salts with nearly degenerate d orbitals Fe's Mössbauer splittings were mostly 1.6 to 3 times too large."}, "notes": ["The gradients are for atoms at rest. Vzz is the tensor's principal value of largest size. A coupling is the size of eQVzz/h, for the isotope's tabulated quadrupole moment Q (Stone, IAEA, INDC(NDS)-0833, 2021). A site's number counts its element's sites in the structure's order.", "Spin–orbit coupling is left out, which can move the gradients at and beside Np. In our tests it moved some heavy elements' by next to nothing, and Bi's in Bi₂Se₃ by over half.", "The gradients are those of the magnetic state, whose order, uneven filling of the orbitals or slight distortion can give a site a gradient or an asymmetry that the structure's symmetry forbids. Where it makes a site's atoms differ, the largest is given. An NQR line leaves out the hyperfine field of that order, which would split it.", "The remaining notes are on the crystal's structure and ground state.", "The ground state's moments on neptunium are the spins alone, without the orbital moments that spin–orbit coupling brings. The real moments on neptunium, and their order, may be quite different, or they may vanish.", "With spin–orbit coupling a gap in r²SCAN+U is usually too narrow, so it needn't be nearer the real one than the gap without.", "r²SCAN+U can choose the wrong magnetic order, or give one to a crystal that really has none."], "caution": "The crystal's structure or ground state is in some doubt; see the notes after the results.", "values": {"sites": {"Na": {"Vzz_1e21_V_per_m2": 1.69, "asymmetry": 0.15, "Vzz_axis": "towards a neighbouring O", "isotope": "23Na", "quadrupole_coupling_size_MHz": 4.25, "highest_NQR_line_MHz": 2.13}, "Li": {"Vzz_1e21_V_per_m2": -0.165, "asymmetry": 0.65, "isotope": "7Li", "quadrupole_coupling_size_MHz": 0.159, "highest_NQR_line_MHz": 0.085}, "Np": {"Vzz_1e21_V_per_m2": null}, "O1": {"Vzz_1e21_V_per_m2": -0.89, "asymmetry": 0.24, "isotope": "17O", "quadrupole_coupling_size_MHz": 0.549, "highest_NQR_line_MHz": 0.163}, "O2": {"Vzz_1e21_V_per_m2": 0.39, "asymmetry": 0.13, "isotope": "17O", "quadrupole_coupling_size_MHz": 0.243, "highest_NQR_line_MHz": 0.073}}}, "structure": {"cell": {"a": 11.121, "b": 3.416, "c": 7.978, "beta": 127.6}, "sites": [["Na", "4i", 0.1732, 0, 0.7783], ["Li", "4i", 0.3428, 0, 0.6126], ["Np", "2a", 0, 0, 0], ["O", "4i", 0.2208, 0, 0.3133], ["O", "4i", 0.4359, 0, 0.1242]], "relaxed_in": "r²SCAN+U (U = 1 eV on Np)", "starting_structure": "a calculated one from the Alexandria database"}, "ground_state": {"method": "r²SCAN+U", "program": "dft", "energy_above_hull_meV_per_atom": 35, "magnetic_order": "antiferromagnetic"}, "notes_on_the_results": {"notes": ["In 10²¹ V/m², Vzz comes out as +31.4 (asymmetry 0.44) at Np. That isn't given as a value, since the f shell may be partly filled, and this calculation can't be relied on for which of its orbitals are filled.", "The remaining notes are on the crystal's structure and ground state.", "The electrons with a U may settle in several states, and this is the lowest that a search found in this cell."]}, "run_times": {"this_property": ["r²SCAN+U single point with electric field gradients (18 atoms, 192 k-points, spin-polarised): 28 s on 16 vCPUs (AMD EPYC)."]}}